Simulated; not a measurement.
{"formula": "PbFe2Cl6", "space_group": "C2/c", "property": "Bader charges", "method": {"name": "r²SCAN+U+rVV10 (U = 2.5 eV on Fe), with Bader's analysis of the density", "program": "our DFT code", "known_error": "In our tests on over 100 crystals, our DFT code's and VASP's mean charges of an element differed by 0.01 e in the median, and by about 0.3 e at most, in perchlorates, where our DFT code's match a calculation with all the electrons."}, "notes": ["A Bader charge is not an oxidation state: in a salt it's usually smaller, and in an alloy it also counts how the atoms share the space.", "Our own script averages the atoms' charges, and gives any maximum of the density on a bond between two like atoms of a non-metal or metalloid to those atoms.", "The values leave out spin–orbit coupling.", "The remaining notes are on the crystal's structure and ground state.", "In our tests on five chlorides and bromides, the gap in r²SCAN with a U was up to 1.5 eV too narrow.", "With spin–orbit coupling a gap in r²SCAN+U+rVV10 is usually too narrow, so it needn't be nearer the real one than the gap without.", "r²SCAN+U+rVV10 can choose the wrong magnetic order, or give one to a crystal that really has none."], "caution": "The crystal's structure or ground state is in some doubt; see the notes after the results.", "structure": {"cell": {"a": 13.539, "b": 10.698, "c": 6.872, "beta": 107.88}, "sites": [["Pb", "4e", 0, 0.1612, 0.25], ["Fe", "8f", 0.2056, 0.4282, 0.2257], ["Cl", "8f", 0.1157, 0.0547, 0.6473], ["Cl", "8f", 0.1134, 0.2806, 0.009], ["Cl", "8f", 0.1593, 0.388, 0.5241]], "relaxed_in": "r²SCAN+U+rVV10 (U = 2.5 eV on Fe)", "starting_structure": "a calculated one from the Alexandria database"}, "values": {"mean_charges_e": {"Pb": 1.38, "Fe": 1.32, "Cl": -0.67}, "mean_basin_volumes_Å3": {"Pb": 23.6, "Fe": 13.7, "Cl": 30.5}}, "ground_state": {"method": "r²SCAN+U+rVV10", "program": "our DFT code", "energy_above_hull_meV_per_atom": 102, "magnetic_order": "antiferromagnetic"}, "notes_on_the_results": {"notes": ["The remaining notes are on the crystal's structure and ground state.", "The crystal's relaxation moved far from the starting structure."]}, "run_times": {"this_property": ["Our DFT code, r²SCAN+U+rVV10 single point with Bader charges (18 atoms, 105 k-points, spin-polarised): 85 s on 16 vCPUs (Intel Xeon)."]}}